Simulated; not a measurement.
{"formula": "Ca3Ni2Zn3", "space_group": "Pnma", "property": "Bader charges", "method": {"name": "r²SCAN, with Bader's analysis of the density", "program": "our DFT code", "known_error": "In our tests on over 100 crystals, our DFT code's and VASP's mean charges of an element differed by 0.01 e in the median, and by about 0.3 e at most, in perchlorates, where our DFT code's match a calculation with all the electrons."}, "notes": ["Sites are numbered by element in the order of the structure's list, and are given only where an element's atoms differ by 0.05 e or more.", "A Bader charge is not an oxidation state: in a salt it's usually smaller, and in an alloy it also counts how the atoms share the space.", "Our own script averages the atoms' charges, and gives any maximum of the density on a bond between two like atoms of a non-metal or metalloid to those atoms.", "Electrons between the atoms, as in an electride, count as an atom's unless the density has a maximum there."], "values": {"mean_charges_e": {"Ca": 1.32, "Ni": -0.99, "Zn": -0.66}, "charges_of_unlike_sites_e": {"Zn1": -1.11, "Zn2": -0.44}, "mean_basin_volumes_Å3": {"Ca": 15.0, "Ni": 22.2, "Zn": 24.3}}, "structure": {"cell": {"a": 7.743, "b": 14.821, "c": 5.659}, "sites": [["Ca", "4c", 0.1839, 0.25, 0.1188], ["Ca", "8d", 0.0404, 0.1067, 0.6166], ["Ni", "8d", 0.1205, 0.6019, 0.8866], ["Zn", "4c", 0.3377, 0.25, 0.5823], ["Zn", "8d", 0.1699, 0.0377, 0.1111]], "relaxed_in": "r²SCAN", "starting_structure": "a calculated one from the Alexandria database"}, "ground_state": {"method": "r²SCAN", "program": "our DFT code", "energy_above_hull_meV_per_atom": 2, "magnetic_order": "none"}, "run_times": {"this_property": ["Our DFT code, r²SCAN single point with Bader charges (32 atoms, 140 k-points): 39 s on 16 vCPUs (AMD EPYC)."]}}